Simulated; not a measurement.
{"formula": "CaH4C4O6", "space_group": "C222_1", "property": "effective masses", "method": {"name": "r²SCAN without spin–orbit coupling or phonons, as the bare bands' conductivity masses, averaged over each edge's carriers at 300 K", "program": "The DFT code and BoltzTraP2 26.3.1"}, "notes": ["A carrier's mass is the harmonic mean over directions.", "The distance to the next band is the least at one k-point, among the states within 0.1 eV of the edge.", "Coordinates of k are in the reciprocal axes of the conventional cell.", "The remaining notes are on the crystal's structure and ground state.", "The gap in r²SCAN is typically 20 to 30% too narrow, by our tests."], "caution": "Some of these results are doubtful; see the notes after them.", "values": {"electron_mass_mₑ": 3.8, "electron_masses_by_direction_mₑ": {"along a": 2.6, "along b": 3.9, "along c": 7.3}, "electron_density_of_states_mass_mₑ": 6.6, "effective_density_of_conduction_states_at_300_K_per_cm3": 4.3e+20, "conduction_bottom_at": "zone-boundary point k = (0, 0, 0.5)", "distance_to_the_next_conduction_band_eV": 0.0, "hole_mass_mₑ": 7.6, "hole_masses_by_direction_mₑ": {"along b": 5.2, "along a": 8.6, "along c": 12}, "hole_density_of_states_mass_mₑ": 8.9, "effective_density_of_valence_states_at_300_K_per_cm3": 6.6e+20, "valence_top_at": "near k = (0.5, 0, 0)", "distance_to_the_next_valence_band_eV": 0.0}, "structure": {"cell": {"a": 7.64, "b": 9.894, "c": 7.206}, "sites": [["Ca", "4b", 0, 0.0883, 0.25], ["H", "8c", -0.0043, 0.3828, 0.5421], ["H", "8c", 0.1597, 0.4502, 0.2614], ["C", "8c", 0.0681, 0.3623, 0.6702], ["C", "8c", 0.1571, 0.2253, 0.6462], ["O", "8c", 0.0679, 0.1323, 0.5738], ["O", "8c", 0.1873, 0.2856, 0.2021], ["O", "8c", 0.2002, 0.4588, 0.7019]], "relaxed_in": "r²SCAN", "starting_structure": "a measured one from the Crystallography Open Database"}, "ground_state": {"method": "r²SCAN", "program": "dft", "energy_above_hull_meV_per_atom": 137, "magnetic_order": "none"}, "notes_on_the_results": {"notes": ["Two bands meet at the conduction bottom."], "on_the_method": {"known_error": "We have no test on bands as narrow as its electrons' and holes', whose masses depend strongly on the functional, and whose real carriers often hop as small polarons."}}, "run_times": {"this_property": ["r²SCAN single point with band energies, 5 runs (30 atoms, 36 k-points): from 12 s (bands at 42 k-points) to 36 s (bands at 320 k-points) on 16 vCPUs (AMD EPYC), summing to 2.1 min.", "r²SCAN single point with band energies, 2 runs (30 atoms, 36 k-points): 15 s (bands at 2 k-points) and 17 s (bands at 4 k-points) on 4 vCPUs (AMD EPYC).", "BoltzTraP2, band interpolation and Boltzmann transport (30 atoms, 9 bands, 368 irreducible k-points): 13 s on 4 vCPUs (Intel Xeon).", "Together these used 36 vCPU-minutes."]}}